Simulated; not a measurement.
{"material": "Co(0001) on AlN(10−10) (wurtzite structure)", "family": "metal films on covalent crystals", "design": {"metal": "Co(0001)", "substrate": "AlN(10-10)"}, "interface": "Co(0001) on AlN(10−10) (wurtzite structure)", "metal_structure": "hcp", "model": "A clean film on a clean face, at 0 K. It is strained to a common cell with at least six of its atoms to a layer, and never to a smaller one or a multiple of that, even where the two lattices match, so it usually meets the face at many different sites. The work of adhesion is the work to part them, or twice the metal's surface energy if that is less. The contact angle follows from it by the Young–Dupré equation.", "method": "r²SCAN+rVV10 with PAW at 450 eV, in the DFT code. The learned potential PET-MAD searched for the face's reconstruction and the film's placing, and DFT relaxed the lowest that it found, with the ceramic's lower half held and the film's outer layers rigid. There is no dipole correction. Each material's crystal and surface energy, and an insulator's band edges, were calculated once beforehand, and aren't among this design's timed runs.", "check_against_measurements": {"summary": "This method failed its check. The work of adhesion was compared with published wetting, mostly read at second hand. Nearly all is of liquid drops, whose works were divided by 0.78, the median ratio of the liquids' measured tensions to the calculated surface energies. On 27 pairs, changes were 0.65 J/m² off, where 0.45 was allowed and predicting none gives 0.61, and the values were 0.7 J/m² too high on average, perhaps because the measured faces were oxidised. Changes of metal on one crystal were 0.44 off, against 0.70, and changes of crystal 0.92, against 0.36. The angle was not scored, and the height and the barrier are unchecked. Only six of the listed crystals were compared, and no film of Sb, Bi or a compound.", "properties": {}}, "warnings": ["The pair was screened for reactions by a potential with no spin, which can miss this metal's."], "work_of_adhesion_J_per_m2": 2.34, "work_to_part_J_per_m2": 2.34, "work_to_part_before_sides_relax_J_per_m2": 3.08, "work_to_part_by_PET_MAD_J_per_m2": 2.55, "given_back_as_sides_relax_J_per_m2": {"film": 0.25, "ceramic": 0.49}, "contact_angle_degrees": 95, "metal_surface_energy_J_per_m2": 2.55, "ceramic_surface_energy_mean_of_both_faces_J_per_m2": 2.61, "first_layer_above_highest_ceramic_atom_angstrom": 2.05, "first_layer_to_nearest_ceramic_atom": {"Co–Al": {"least_angstrom": 2.37, "mean_angstrom": 2.67, "film_atoms": 12, "film_atoms_near_the_least": 7, "near_means_within_angstrom": 0.35}, "Co–N": {"least_angstrom": 1.96, "mean_angstrom": 2.63, "film_atoms": 12, "film_atoms_near_the_least": 4, "near_means_within_angstrom": 0.35}}, "in_the_top_angstrom_of_a_cell_of_the_bare_face": "2 N and 2 Al", "area_angstrom2": 61.7, "film_principal_strains": [0.0088, -0.0308], "angle_as_laid_between_film_shortest_in_plane_bond_and_face_shortest_repeat_degrees": 31.0, "k_mesh": [5, 2, 1], "electron_barrier_with_HSE06_edges_eV": 3.02, "ceramic_HSE06_gap_on_its_mesh_eV": 5.63, "barrier_range_over_the_middle_atoms_eV": 0.46, "barrier_definition": "The bulk's HSE06 conduction edge, lined up on the electrostatic potential at the slab's middle atoms, less the slab's r²SCAN+rVV10 Fermi level. The range is the span of those atoms' line-ups. That span is between single sites of a thin, relaxed slab, and isn't the mean's error. In 173 test designs the innermost atoms alone moved the mean by at most about 0.25 eV.", "bulk_HSE06_and_r2SCAN_edges_seconds_on_16_CPUs": 20, "structure_relaxed_by_PET_MAD": {"cell_angstrom": [[0.0, 4.973, 0.0], [-12.412, 0.0, 0.0], [0.0, 0.0, 27.83]], "elements": ["Al", "Al", "Al", "Al", "N", "N", "N", "N", "Al", "Al", "Al", "Al", "N", "N", "N", "N", "Al", "Al", "Al", "Al", "N", "N", "N", "N", "Al", "Al", "Al", "Al", "N", "N", "N", "N", "Al", "Al", "Al", "Al", "N", "N", "N", "N", "Al", "Al", "Al", "Al", "N", "N", "N", "N", "Al", "Al", "Al", "Al", "N", "N", "N", "N", "Al", "Al", "Al", "Al", "N", "N", "N", "N", "Co", "Co", "Co", "Co", "Co", "Co", "Co", "Co", "Co", "Co", "Co", "Co", "Co", "Co", "Co", "Co", "Co", "Co", "Co", "Co", "Co", "Co", "Co", "Co", "Co", "Co", "Co", "Co", "Co", "Co", "Co", "Co", "Co", "Co", "Co", "Co", "Co", "Co", "Co", "Co", "Co", "Co", "Co", "Co", "Co", "Co", "Co", "Co"], "positions_angstrom": [[-9.308, 0.126, 5.695], [-6.206, 0.126, 5.695], [-3.103, 0.126, 5.695], [-12.412, 0.126, 5.695], [-9.309, 1.876, 5.5], [-6.206, 1.876, 5.5], [-3.103, 1.876, 5.5], [0.0, 1.876, 5.5], [-7.757, 2.459, 6.265], [-4.654, 2.459, 6.265], [-1.551, 2.459, 6.265], [-10.86, 2.459, 6.265], [-7.757, 4.358, 6.333], [-4.654, 4.358, 6.333], [-1.551, 4.358, 6.333], [-10.86, 4.358, 6.333], [-7.757, 0.015, 8.169], [-4.654, 0.015, 8.169], [-1.551, 0.015, 8.169], [-10.86, 0.015, 8.169], [-7.757, 1.901, 8.143], [-4.654, 1.901, 8.143], [-1.552, 1.901, 8.143], [-10.86, 1.901, 8.143], [-9.309, 2.483, 9.022], [-6.206, 2.483, 9.022], [-3.103, 2.483, 9.022], [0.0, 2.483, 9.022], [-9.309, 4.38, 9.022], [-6.206, 4.38, 9.022], [-3.103, 4.38, 9.022], [0.0, 4.38, 9.022], [-9.312, 4.976, 10.83], [-6.205, 4.98, 10.841], [-3.1, 4.975, 10.83], [0.0, 4.964, 10.841], [-9.308, 1.897, 10.812], [-6.204, 1.905, 10.823], [-3.102, 1.895, 10.811], [0.001, 1.888, 10.819], [-7.763, 2.501, 11.682], [-4.645, 2.498, 11.684], [-1.554, 2.475, 11.689], [-10.856, 2.478, 11.688], [-7.769, 4.395, 11.749], [-4.642, 4.392, 11.751], [-1.562, 4.369, 11.75], [-10.849, 4.372, 11.752], [-7.766, 5.006, 13.557], [-4.642, 5.0, 13.559], [-1.547, 4.935, 13.569], [-10.864, 4.94, 13.572], [-7.769, 1.912, 13.468], [-4.638, 1.907, 13.47], [-1.569, 1.842, 13.463], [-10.839, 1.847, 13.464], [-9.315, 2.455, 14.379], [-6.204, 2.521, 14.33], [-3.094, 2.444, 14.387], [-12.412, 2.407, 14.341], [-9.297, 4.385, 14.558], [-6.206, 4.422, 14.369], [-3.108, 4.371, 14.561], [0.0, 4.282, 14.372], [-6.188, 2.537, 16.627], [-6.201, 4.998, 16.237], [-8.323, 3.802, 16.351], [-10.362, 2.517, 16.574], [-8.252, 6.351, 16.499], [-10.27, 5.042, 16.332], [-12.415, 3.888, 16.3], [-14.425, 2.514, 16.566], [-12.4, 6.29, 16.536], [-14.547, 5.06, 16.318], [-16.502, 3.822, 16.351], [-16.55, 6.33, 16.507], [-5.504, 3.851, 18.358], [-5.55, 6.247, 18.397], [-7.58, 5.021, 18.347], [-9.668, 3.808, 18.383], [-7.639, 2.579, 18.388], [-9.676, 6.248, 18.376], [-11.704, 5.01, 18.358], [-13.792, 3.845, 18.357], [-11.797, 2.569, 18.39], [-13.821, 6.24, 18.386], [-15.869, 5.049, 18.376], [-15.897, 2.578, 18.376], [-6.208, 2.556, 20.326], [-6.208, 5.042, 20.326], [-8.277, 3.799, 20.326], [-10.345, 2.556, 20.326], [-8.277, 6.286, 20.326], [-10.345, 5.042, 20.326], [-12.414, 3.799, 20.326], [-14.483, 2.556, 20.326], [-12.414, 6.286, 20.326], [-14.483, 5.042, 20.326], [-16.551, 3.799, 20.326], [-16.551, 6.286, 20.326], [-5.518, 3.799, 22.33], [-5.518, 6.286, 22.33], [-7.587, 5.043, 22.33], [-9.656, 3.799, 22.33], [-7.587, 2.556, 22.33], [-9.656, 6.286, 22.33], [-11.724, 5.043, 22.33], [-13.793, 3.799, 22.33], [-11.724, 2.556, 22.33], [-13.793, 6.286, 22.33], [-15.862, 5.043, 22.33], [-15.862, 2.556, 22.33]]}, "structure_relaxed_by_DFT": {"cell_angstrom": [[0.0, 4.973, 0.0], [-12.412, 0.0, 0.0], [0.0, 0.0, 27.83]], "elements": ["Al", "Al", "Al", "Al", "N", "N", "N", "N", "Al", "Al", "Al", "Al", "N", "N", "N", "N", "Al", "Al", "Al", "Al", "N", "N", "N", "N", "Al", "Al", "Al", "Al", "N", "N", "N", "N", "Al", "Al", "Al", "Al", "N", "N", "N", "N", "Al", "Al", "Al", "Al", "N", "N", "N", "N", "Al", "Al", "Al", "Al", "N", "N", "N", "N", "Al", "Al", "Al", "Al", "N", "N", "N", "N", "Co", "Co", "Co", "Co", "Co", "Co", "Co", "Co", "Co", "Co", "Co", "Co", "Co", "Co", "Co", "Co", "Co", "Co", "Co", "Co", "Co", "Co", "Co", "Co", "Co", "Co", "Co", "Co", "Co", "Co", "Co", "Co", "Co", "Co", "Co", "Co", "Co", "Co", "Co", "Co", "Co", "Co", "Co", "Co", "Co", "Co", "Co", "Co"], "positions_angstrom": [[-9.308, 0.126, 5.695], [-6.206, 0.126, 5.695], [-3.103, 0.126, 5.695], [-12.412, 0.126, 5.695], [-9.309, 1.876, 5.5], [-6.206, 1.876, 5.5], [-3.103, 1.876, 5.5], [0.0, 1.876, 5.5], [-7.757, 2.459, 6.265], [-4.654, 2.459, 6.265], [-1.551, 2.459, 6.265], [-10.86, 2.459, 6.265], [-7.757, 4.358, 6.333], [-4.654, 4.358, 6.333], [-1.551, 4.358, 6.333], [-10.86, 4.358, 6.333], [-7.757, 0.015, 8.169], [-4.654, 0.015, 8.169], [-1.551, 0.015, 8.169], [-10.86, 0.015, 8.169], [-7.757, 1.901, 8.143], [-4.654, 1.901, 8.143], [-1.552, 1.901, 8.143], [-10.86, 1.901, 8.143], [-9.309, 2.483, 9.022], [-6.206, 2.483, 9.022], [-3.103, 2.483, 9.022], [0.0, 2.483, 9.022], [-9.309, 4.38, 9.022], [-6.206, 4.38, 9.022], [-3.103, 4.38, 9.022], [0.0, 4.38, 9.022], [-9.31, 4.98, 10.825], [-6.204, 4.978, 10.834], [-3.097, 4.982, 10.829], [-0.002, 4.983, 10.826], [-9.31, 1.903, 10.819], [-6.204, 1.904, 10.827], [-3.099, 1.905, 10.82], [-0.001, 1.905, 10.82], [-7.761, 2.496, 11.703], [-4.649, 2.498, 11.703], [-1.55, 2.5, 11.699], [-10.86, 2.498, 11.693], [-7.765, 4.391, 11.72], [-4.642, 4.393, 11.725], [-1.545, 4.396, 11.74], [-10.865, 4.392, 11.723], [-7.774, 4.982, 13.532], [-4.635, 4.988, 13.537], [-1.534, 4.984, 13.557], [-10.866, 4.978, 13.529], [-7.768, 1.894, 13.492], [-4.64, 1.9, 13.492], [-1.548, 1.902, 13.485], [-10.865, 1.892, 13.474], [-9.319, 2.484, 14.376], [-6.206, 2.505, 14.376], [-3.097, 2.5, 14.38], [-12.407, 2.48, 14.379], [-9.32, 4.364, 14.408], [-6.206, 4.384, 14.321], [-3.09, 4.384, 14.442], [0.019, 4.389, 14.468], [-6.248, 2.237, 16.734], [-6.227, 4.756, 16.246], [-8.308, 3.523, 16.583], [-10.441, 2.178, 16.631], [-8.294, 6.054, 16.614], [-10.279, 4.716, 16.247], [-12.437, 3.552, 16.566], [-14.441, 2.22, 16.658], [-12.467, 5.909, 16.467], [-14.61, 4.74, 16.308], [-16.594, 3.513, 16.589], [-16.594, 6.055, 16.592], [-5.591, 3.55, 18.539], [-5.588, 5.964, 18.554], [-7.628, 4.758, 18.494], [-9.753, 3.532, 18.482], [-7.695, 2.284, 18.602], [-9.733, 5.969, 18.519], [-11.771, 4.779, 18.493], [-13.866, 3.553, 18.524], [-11.837, 2.284, 18.572], [-13.859, 5.957, 18.521], [-15.909, 4.77, 18.489], [-15.943, 2.286, 18.562], [-6.218, 2.287, 20.587], [-6.218, 4.773, 20.587], [-8.286, 3.53, 20.587], [-10.355, 2.287, 20.587], [-8.286, 6.016, 20.587], [-10.355, 4.773, 20.587], [-12.423, 3.53, 20.587], [-14.492, 2.287, 20.587], [-12.423, 6.016, 20.587], [-14.492, 4.773, 20.587], [-16.561, 3.53, 20.587], [-16.561, 6.016, 20.587], [-5.528, 3.53, 22.59], [-5.528, 6.016, 22.59], [-7.596, 4.773, 22.59], [-9.665, 3.53, 22.59], [-7.596, 2.287, 22.59], [-9.665, 6.016, 22.59], [-11.734, 4.773, 22.59], [-13.802, 3.53, 22.59], [-11.734, 2.287, 22.59], [-13.802, 6.016, 22.59], [-15.871, 4.773, 22.59], [-15.871, 2.287, 22.59]]}, "run_times": ["search of a film's placings with PET-MAD (112 atoms): 96 s on 16 vCPUs (AMD EPYC).", "r²SCAN+rVV10 relaxation of a slab (112 atoms): 686 s on 60 vCPUs (AMD EPYC).", "r²SCAN+rVV10 relaxation of a slab, 4 runs (48 to 64 atoms): 50 to 925 s each on 16 vCPUs (AMD EPYC).", "r²SCAN+rVV10 levels of a slab (112 atoms): 104 s on 60 vCPUs (AMD EPYC)."]}